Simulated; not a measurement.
{"formula": "Cs2NaSnOF5", "space_group": "I4mm", "property": "spin–orbit splittings at the band edges", "method": {"name": "r²SCAN with spin–orbit coupling", "program": "dft", "known_error": "In our tests on 11 semiconductors with no atom heavier than tellurium, r²SCAN's split-off energies were typically 5% under the measured ones (in Carrier and Wei, arXiv:cond-mat/0403409), while its gaps are usually too narrow, and its spin splittings have had only one test against measurement (Sakano et al., arXiv:1205.3005)."}, "notes": ["The bands, and so the gap, were made self-consistent with spin–orbit coupling, with no atom moved.", "The remaining notes are on the crystal's structure and ground state.", "The gap of a halide in r²SCAN is typically 25 to 35% too narrow, by our tests."], "values": {"r²SCAN_gap_without_the_coupling_eV": 3.54, "r²SCAN_gap_with_the_coupling_eV": 3.54, "valence_top_at": "Γ", "conduction_bottom_at": "Γ", "valence_spin_splitting_meV": 0, "valence_spin_splitting_coefficient_α_eV_Å": "under 0.05", "conduction_spin_splitting_meV": 0, "conduction_spin_splitting_coefficient_α_eV_Å": "under 0.05"}, "structure": {"cell": {"a": 6.182, "c": 9.433}, "sites": [["Cs", "4b", 0, 0.5, 0], ["Na", "2a", 0, 0, 0.2097], ["Sn", "2a", 0, 0, 0.7689], ["O", "2a", 0, 0, 0.9706], ["F", "2a", 0, 0, 0.5562], ["F", "8c", 0.2338, 0.2338, 0.7449]], "relaxed_in": "r²SCAN", "starting_structure": "a calculated one from the Open Quantum Materials Database"}, "ground_state": {"method": "r²SCAN", "program": "dft", "energy_above_hull_meV_per_atom": 48, "magnetic_order": "none"}, "notes_on_the_results": {"notes": ["Without the coupling, neither edge is a threefold level that lies clear of the other bands, so no split-off energy is given.", "Spins at the valence edge: the band's two branches lie within 1 meV of each other. Near Γ they have no splitting that is linear in k, or one with a coefficient under 0.05 eV Å. The fit gives about 0.021, which is too small to be resolved here.", "Spins at the conduction edge: the band's two branches lie within 1 meV of each other. Near Γ they have no splitting that is linear in k, or one with a coefficient under 0.05 eV Å. The fit gives about 0.015, which is too small to be resolved here."]}, "run_times": {"this_property": ["r²SCAN+SOC single point with band energies (10 atoms, 75 k-points, with a search for the band edges over many further k-points): 38 s on 16 vCPUs (Intel Xeon)."]}}